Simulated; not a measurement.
{"formula": "Y2N", "space_group": "P-3m1", "property": "a calculation that gave no result", "of": {"calculation": "magnetocrystalline anisotropy", "settings": {"functional": "r2SCAN", "self-consistent": false}}, "method": {"name": "magnetocrystalline anisotropy, for the crystal as relaxed in r²SCAN+rVV10", "program": "dft"}, "caution": "The crystal's structure or ground state is in some doubt; see the notes after the results.", "structure": {"cell": {"a": 3.508, "c": 5.889}, "sites": [["Y", "2d", "1/3", "2/3", 0.2257], ["N", "1a", 0, 0, 0]], "relaxed_in": "r²SCAN+rVV10", "starting_structure": "a calculated one from the Alexandria database"}, "ground_state": {"method": "r²SCAN+rVV10", "program": "dft", "energy_above_hull_meV_per_atom": 65, "magnetic_order": "antiferromagnetic"}, "notes_on_the_results": {"notes": ["The anisotropy is not settled, since the spins' response to spin–orbit coupling could not be solved.", "The remaining notes are on the crystal's structure and ground state.", "Only some starts reach its moments, and DFT often gives such a metal moments that the real one lacks, so this one's may not be real."]}, "run_times": {"this_calculation": ["r²SCAN single point with force-theorem magnetic anisotropy, stopped by an error (6 atoms, 432 k-points, spin-polarised): 19 s on 16 vCPUs (AMD EPYC)."]}}